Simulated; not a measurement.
{"formula": "C10H7ClN2", "space_group": "P2_1/c", "property": "orbital make-up of the electronic states", "method": {"name": "r²SCAN+rVV10, with Löwdin's projections of the states", "program": "our DFT code", "known_error": "In our tests on 61 crystals, our DFT code and VASP agreed within 0.05 eV on a centre and 1 point on a share nine times in ten, but another choice of orbitals often changes a share by 10 to 60% of itself, and typically moves a centre by 0.1 eV, or by 0.3 for an early metal's d and 0.7 for a metal's p."}, "notes": ["Our DFT code projects the states on free atoms' orbitals, made orthogonal by Löwdin's method, and our own script averages over energy, so counts and shares are approximate.", "A shell's centre is the mean energy of the middle 80% of its filled states, over all its element's atoms, and its marks are the means around their 10% and 90% points. Its count includes its share of the bonds, so a formally empty shell has one too.", "Energies are from the valence-band top, and states are counted down to −12 eV. A shell may have gaps between its marks, so its centre is a mean and needn't be a level. Weight in a distant band can pull a mark far out, and the centre too.", "The shares of the highest filled and the lowest empty state are means over any states that are degenerate with them. Those within 0.3 eV can differ, since a flatter band nearby can outweigh that state.", "The rest of the states lies in shells that aren't named, such as most elements' outer s, or in no orbital, as between the atoms.", "The remaining notes are on the crystal's structure and ground state.", "In a crystal of molecules, the gap in r²SCAN+rVV10 was typically 35 to 45% narrower than by G₀W₀ in our tests."], "caution": "Some of these results are doubtful; see the notes after them.", "values": {"filled_shells": {"C 2p": {"electrons_per_atom": 2.7, "centre_eV": -5.36, "lower_mark_eV": -9.5, "upper_mark_eV": -1.2}, "H 1s": {"electrons_per_atom": 0.6, "centre_eV": -6.63, "lower_mark_eV": -10.1, "upper_mark_eV": -3.7}, "N 2p": {"electrons_per_atom": 3.5, "centre_eV": -4.98, "lower_mark_eV": -9.4, "upper_mark_eV": -2.4}, "Cl 3p": {"electrons_per_atom": 5.1, "centre_eV": -3.76, "lower_mark_eV": -6.9, "upper_mark_eV": -2.3}}, "shares_within_0.3_eV_of_the_valence_band_top_percent": {"C 2p": 80, "N 2p": 12, "Cl 3p": 5, "H 1s": 2, "the rest": 1}, "shares_within_0.3_eV_of_the_conduction_band_bottom_percent": {"C 2p": 88, "N 2p": 2, "H 1s": 1, "Cl 3p": 1, "the rest": 7}, "shares_of_the_highest_filled_state_percent": {"C 2p": 78, "N 2p": 14, "Cl 3p": 5, "H 1s": 2, "the rest": 1}, "shares_of_the_lowest_empty_state_percent": {"C 2p": 89, "N 2p": 2, "H 1s": 1, "Cl 3p": 1, "the rest": 7}}, "structure": {"cell": {"a": 9.658, "b": 10.587, "c": 8.57, "beta": 100.84}, "sites": [["C", "4e", 0.0181, 0.1852, 0.4531], ["C", "4e", 0.0046, 0.5005, 0.2916], ["C", "4e", 0.1189, 0.0658, 0.2632], ["C", "4e", 0.1108, 0.6252, 0.1018], ["C", "4e", 0.1331, 0.1563, 0.3847], ["C", "4e", 0.1194, 0.5314, 0.2219], ["C", "4e", 0.2485, 0.636, 0.0651], ["C", "4e", 0.2906, 0.726, 0.9474], ["C", "4e", 0.3327, 0.5508, 0.1599], ["C", "4e", 0.4286, 0.7196, 0.5047], ["H", "4e", 0.0295, 0.2532, 0.5496], ["H", "4e", 0.0113, 0.0703, 0.8836], ["H", "4e", 0.2341, 0.2015, 0.4248], ["H", "4e", 0.2153, 0.6957, 0.4251], ["H", "4e", 0.2977, 0.0784, 0.8343], ["H", "4e", 0.291, 0.6819, 0.8317], ["H", "4e", 0.4439, 0.5315, 0.1705], ["N", "4e", 0.255, 0.0125, 0.7532], ["N", "4e", 0.4618, 0.1778, 0.9453], ["Cl", "4e", 0.2643, 0.0371, 0.1738]], "relaxed_in": "r²SCAN+rVV10", "starting_structure": "a measured one from the Crystallography Open Database"}, "ground_state": {"method": "r²SCAN+rVV10", "program": "our DFT code", "energy_above_hull_meV_per_atom": 293, "magnetic_order": "none"}, "notes_on_the_results": {"notes": ["What a shell has below the lowest energy that is counted, as in the 2s bands of N, O and F, is left out, so its count can be short. That limit may run through a band here, so the marks and centres of H 1s may depend on it.", "The remaining notes are on the crystal's structure and ground state.", "Its volume ends 9% smaller than in the measured structure from which it began. The calculation leaves out thermal and zero-point expansion."]}, "run_times": {"this_property": ["Our DFT code, r²SCAN+rVV10 single point with density of states (80 atoms, 3×3×3 k-mesh, 252-point k-mesh for the density of states): 5.1 min on 16 vCPUs (Intel Xeon)."]}}